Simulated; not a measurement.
{"formula": "Ba3Cu2PuO9", "space_group": "C2/m", "property": "magnetic ordering temperature, exchange couplings and magnons", "method": {"name": "r²SCAN linear response, with a classical Monte Carlo", "program": "The DFT code and UppASD 6.0.2", "known_error": "On insulators it came within a fifth of the measured ordering temperature for 10 of 16 in our first test, but within a quarter for only 3 of 11 in a second, where it gave 0.5 to 5 times the measured one."}, "notes": ["These values belong to the calculated collinear order, which may well not be the real one, and another order would have others.", "The spins are turned slightly, with all the electrons free to relax, and the energy is mapped on E = −Σ J e·e over pairs of unit vectors, so a positive J favours parallel spins.", "The response is on a k-mesh of 80 points, with 312 empty bands and a smearing of 0.05 eV.", "The response leaves out the U with which the crystal was relaxed.", "The Curie–Weiss temperature is much rougher than an ordering temperature, and can have the wrong sign where couplings compete.", "On Cu, r²SCAN's magnons are probably too high, as Sr₂CuO₂Cl₂'s are by over half.", "An element's sites are numbered as they come in the structure.", "The remaining notes are on the crystal's structure and ground state.", "A partly filled 5f shell has several states in r²SCAN, and a calculation can end in one that is up to 0.1 eV per atom above the lowest, with another gap and another ranking of the magnetic orders. An order of the 5f electrons can distort a crystal far more here than it really does: in our tests it strained a cubic one by 3.5%.", "r²SCAN puts the filled 5f levels of plutonium too high and the empty ones too low, so the real gap may be much wider than r²SCAN's, as it was by 1.5 to 2 eV in our tests of three dioxides.", "r²SCAN+U can choose the wrong magnetic order, or give one to a crystal that really has none."], "caution": "The crystal's structure or ground state is in some doubt; see the notes after the results.", "structure": {"cell": {"a": 10.239, "b": 5.645, "c": 7.241, "beta": 93.84}, "sites": [["Ba", "2a", 0, 0, 0], ["Ba", "4i", 0.3306, 0, 0.6978], ["Cu", "4i", 0.3368, 0, 0.1485], ["Pu", "2c", 0, 0, 0.5], ["O", "2b", 0, 0.5, 0], ["O", "4e", 0.25, 0.25, 0], ["O", "4i", 0.1534, 0, 0.3541], ["O", "8j", 0.0835, 0.2517, 0.6693]], "relaxed_in": "r²SCAN+U (U = 3 eV on Cu)", "starting_structure": "a calculated one from the Alexandria database"}, "values": {"neel_temperature_K": null}, "ground_state": {"method": "r²SCAN+U", "program": "dft", "energy_above_hull_meV_per_atom": 25, "magnetic_order": "antiferromagnetic", "kind_of_order_is_decided_in_this_method": false}, "notes_on_the_results": {"notes": ["Because of the f moments of Pu, none of the figures below is given as a value.", "In this calculation it is an insulator. Its spins are Cu 0.83 and Pu 1.18 μB, with what they induce around them. The moment on O1 (0.25 μB) counts as induced, and not as a spin. Spin–orbit coupling is left out, and the functional describes the f moments of Pu badly, so what follows may be far from the truth.", "The chief couplings in meV, each with the first atom's number of such neighbours and how their spins lie: Cu–Cu −53.0 (2 at 3.90 Å, opposed), +30.8 (1 at 4.09 Å, parallel), +2.8 (2 at 5.65 Å, parallel), −3.6 (4 at 5.85 Å, opposed); Cu–Pu +12.0 (2 at 4.08 Å, parallel), −3.4 (2 at 7.98 Å, opposed).", "All of one atom's couplings add up to: Cu +193, Pu +68.9 meV. In such a sum each counts as positive where it favours this order. The model fades them out between 7 and 14 Å, and each sum is of the faded ones, though the chief couplings are given whole. In the model, parallel spins lie 91 meV per spin above this order, with the structure held.", "In the model this order is stable against every small turn, so no spiral, canting or other order lies lower.", "In a classical Monte Carlo (UppASD) it orders at 424 K, against 669 K in mean field. The Curie–Weiss temperature is −62 K for these classical spins.", "Magnons, by UppASD's linear spin-wave theory without anisotropy: their band is 557 meV wide, and long waves travel at 81 km/s in the fastest direction and 43 in the slowest.", "With the same couplings, quantum spins that all had one S would have mean-field and Curie–Weiss temperatures (S + 1)/S times as large as these classical ones. But the model's moments differ in size, and if the real spins do too, no such factor holds.", "The remaining notes are on the crystal's structure and ground state.", "The crystal's relaxation began in space group P-3m1 with 15 atoms in the primitive cell, and didn't keep that symmetry.", "The ground state's moments on plutonium are the spins alone, without the orbital moments that spin–orbit coupling brings. The real moments on plutonium, and their order, may be quite different, or they may vanish.", "The magnetic order is undecided, since the states that were compared may fill their orbitals differently."]}, "run_times": {"this_property": ["r²SCAN single point (30 atoms, 36 k-points, spin-polarised, light settings): 17 s on 16 vCPUs (AMD EPYC).", "r²SCAN single point with exchange couplings (30 atoms, 80 k-points, spin-polarised): 12 min on 16 vCPUs (AMD EPYC).", "UppASD, classical Heisenberg Monte Carlo temperature scan with the model's ground state and spin waves (6 spins and 488 couplings per cell, supercells of some thousands of spins): 17 s on 16 vCPUs (AMD EPYC).", "Together these used 3.5 vCPU-hours."]}}